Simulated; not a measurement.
{"formula": "Nb6VGa", "space_group": "Pm-3", "property": "optical response and colour of a metal", "method": {"name": "r²SCAN", "program": "dft", "known_error": "In our tests on 21 metals, its reflectance near 633 nm missed the measured one by 4 percentage points in the median, but by 19 to 28 in copper, TiN and AuAl₂, and in an earlier test by 38 in VN."}, "notes": ["The spectrum is that of independent particles, without local fields or spin–orbit coupling. The free electrons' damping isn't calculated, but taken as 0.1 eV. The transitions between bands are smeared by 0.1 eV, and their lifetimes, which would smooth peaks and dips, are left out.", "A reflectance is a flat surface's at normal incidence, and the colour is that of its mirror reflection in daylight. They and ε are means over polarisations. The film is free-standing and has that mean ε, and the sunlight is AM1.5G. The sphere is far smaller than the wavelength, and a value for a range is a mean over photon energy.", "These are the figures of the magnetic order that is given, and can change much with that order. The plasma energy and colour can be far off if the moments are false.", "The lowest plasmon is taken as the first energy at which ε₁ rises through zero with an ε₂ under 2, or under 5 if that zero is sharp. The strongest peak of energy loss can lie far higher. Over 8 eV ε₁ often grazes zero, so the plasmon can be many eV wide, and another zero could have counted. Its energy hasn't been tested against measurement.", "The remaining notes are on the crystal's structure and ground state.", "r²SCAN can give a metal moments that are too large, or that the real one lacks, and can choose the wrong order."], "structure": {"cell": {"a": 5.165}, "sites": [["Nb", "6f", 0.2449, 0, 0.5], ["V", "1a", 0, 0, 0], ["Ga", "1b", 0.5, 0.5, 0.5]], "relaxed_in": "r²SCAN", "starting_structure": "a calculated one from the Alexandria database"}, "values": {"unscreened_plasma_energy_of_free_electrons_eV": 3.38, "lowest_plasmon_eV": 19.98, "interband_onset_eV": null, "reflectance_percent": {"450 nm": 59, "550 nm": 64, "633 nm": 63, "650 nm": 64}, "permittivity_at_633_nm": {"ε1": -6.0, "ε2": 27}, "interband_ε2": {"0.5 eV": 142, "0.75 eV": 95, "1 eV": 66, "1.25 eV": 51, "1.5 eV": 44, "2 eV": 27, "3 eV": 17, "5 eV": 11}, "plasmonic_quality_−ε1/ε2_at_633_nm": 0.22, "colour_CIELAB": {"L*": 84, "a*": -2, "b*": 3, "C*": 4}, "sunlight_absorbed_by_an_opaque_piece_percent": 33, "daylight_through_a_10_nm_film_percent": 15, "absorption_of_a_small_sphere_in_water_um2_per_um3": {"400 to 700 nm": 12, "700 to 1350 nm": 3.0}, "mean_interband_ε2_from_800_to_2500_nm": 73}, "ground_state": {"method": "r²SCAN", "program": "dft", "energy_above_hull_meV_per_atom": 12, "magnetic_order": "ferromagnetic"}, "notes_on_the_results": {"notes": ["With the transitions between bands, the lowest plasmon lies at 19.98 eV, where the mean ε₁ rises through zero and ε₂, with the free electrons' part, is 0.46.", "The mean ε₂ of the transitions between bands is already over 1 at 0.3 eV, the lowest energy that is looked at, so no onset is given. A clear window, in which it stays under 1 just above the plasmon, is looked for only where the plasmon lies under 5 eV.", "The absorption of a small sphere of it in water has no strong, clear peak between 0.5 and 5 eV, but rises to 49 μm² per μm³ by 5 eV. The sphere's plasmon needs ε₁ near −3.5 and a small ε₂."]}, "run_times": {"this_property": ["r²SCAN single point with independent-particle optics (8 atoms, 864 k-points, 130 bands, k·p interpolation between the k-points, spin-polarised): 1.7 min on 4 vCPUs (AMD EPYC)."]}}